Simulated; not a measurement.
{"formula": "Cr4V2O9", "space_group": "P-3c1", "property": "Bader charges", "method": {"name": "r²SCAN+U (U = 1 eV on Cr and 1 eV on V), with Bader's analysis of the density", "program": "our DFT code", "known_error": "In our tests on over 100 crystals, our DFT code's and VASP's mean charges of an element differed by 0.01 e in the median, and by about 0.3 e at most, in perchlorates, where our DFT code's match a calculation with all the electrons."}, "notes": ["A Bader charge is not an oxidation state: in a salt it's usually smaller, and in an alloy it also counts how the atoms share the space.", "Our own script averages the atoms' charges, and gives any maximum of the density on a bond between two like atoms of a non-metal or metalloid to those atoms.", "The remaining notes are on the crystal's structure and ground state.", "In our tests on oxides, the gap in r²SCAN with a U missed measured ones by 0.5 eV on average, and was about as often too wide as too narrow.", "r²SCAN+U can choose the wrong magnetic order, or give one to a crystal that really has none."], "structure": {"cell": {"a": 4.987, "c": 13.743}, "sites": [["Cr", "4d", "1/3", "2/3", 0.0134], ["Cr", "4d", "1/3", "2/3", 0.3186], ["V", "4c", 0, 0, 0.1491], ["O", "6f", 0.3064, 0, 0.25], ["O", "12g", 0.0268, 0.3635, 0.9174]], "relaxed_in": "r²SCAN+U (U = 1 eV on Cr and 1 eV on V)", "starting_structure": "a calculated one from the Alexandria database"}, "values": {"mean_charges_e": {"Cr": 1.86, "V": 1.96, "O": -1.26}, "mean_basin_volumes_Å3": {"Cr": 7.7, "V": 7.8, "O": 11.3}}, "ground_state": {"method": "r²SCAN+U", "program": "our DFT code", "energy_above_hull_meV_per_atom": 8, "magnetic_order": "antiferromagnetic"}, "run_times": {"this_property": ["Our DFT code, r²SCAN+U single point with Bader charges (30 atoms, 144 k-points, spin-polarised): 39 s on 16 vCPUs (AMD EPYC)."]}}